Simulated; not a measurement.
{"formula": "AgAuZn4", "space_group": "C2/m", "property": "optical response and colour of a metal", "method": {"name": "r²SCAN", "program": "dft", "known_error": "In our tests on 21 metals, its reflectance near 633 nm missed the measured one by 4 percentage points in the median, but by 19 to 28 in copper, TiN and AuAl₂, and in an earlier test by 38 in VN."}, "notes": ["The spectrum is that of independent particles, without local fields or spin–orbit coupling. The free electrons' damping isn't calculated, but taken as 0.1 eV. The transitions between bands are smeared by 0.1 eV, and their lifetimes, which would smooth peaks and dips, are left out.", "A reflectance is a flat surface's at normal incidence, and the colour is that of its mirror reflection in daylight. They and ε are means over polarisations. The film is free-standing and has that mean ε, and the sunlight is AM1.5G. The sphere is far smaller than the wavelength, and a value for a range is a mean over photon energy. The dip is the lowest clear local minimum from 390 to 750 nm, and its place is only rough.", "The lowest plasmon is taken as the first energy at which ε₁ rises through zero with an ε₂ under 2, or under 5 if that zero is sharp. The strongest peak of energy loss can lie far higher. Over 8 eV ε₁ often grazes zero, so the plasmon can be many eV wide, and another zero could have counted. Its energy hasn't been tested against measurement."], "caution": "The crystal's structure or ground state is in some doubt; see the notes after the results.", "values": {"unscreened_plasma_energy_of_free_electrons_eV": 8.7, "least_unscreened_plasma_energy_over_polarisations_eV": 8.62, "polarisation_of_plasmon_and_onset": "none, as they are those of the mean ε", "lowest_plasmon_eV": 10.4, "interband_onset_eV": null, "reflectance_percent": {"450 nm": 72, "550 nm": 74, "633 nm": 76, "650 nm": 76}, "permittivity_at_633_nm": {"ε1": -22, "ε2": 22}, "dip_in_reflectance": {"wavelength_nm": 390, "reflectance_percent": 70}, "interband_ε2": {"0.5 eV": 50, "0.75 eV": 21, "1 eV": 15, "1.25 eV": 27, "1.5 eV": 25, "2 eV": 20, "3 eV": 10, "5 eV": 3.0}, "plasmonic_quality_−ε1/ε2_at_633_nm": 1.0, "colour_CIELAB": {"L*": 89, "a*": 1, "b*": 2, "C*": 2}, "sunlight_absorbed_by_an_opaque_piece_percent": 21, "daylight_through_a_10_nm_film_percent": 19, "width_of_hyperbolic_range_eV": 0.0, "absorption_of_a_small_sphere_in_water_um2_per_um3": {"400 to 700 nm": 11, "700 to 1350 nm": 2.6}, "mean_interband_ε2_from_800_to_2500_nm": 25}, "structure": {"cell": {"a": 11.264, "b": 2.888, "c": 5.77, "beta": 104.86}, "sites": [["Ag", "2a", 0, 0, 0], ["Au", "2c", 0, 0, 0.5], ["Zn", "4i", 0.3267, 0, 0.1651], ["Zn", "4i", 0.329, 0, 0.6626]], "relaxed_in": "r²SCAN", "starting_structure": "a calculated one from the Alexandria database"}, "ground_state": {"method": "r²SCAN", "program": "dft", "energy_above_hull_meV_per_atom": 64, "magnetic_order": "none"}, "notes_on_the_results": {"notes": ["The free electrons' plasma energy is 8.70 eV (8.8 nearly perpendicular to the ab plane, 8.7 at 9° from a and 8.6 along b). With the transitions between bands, the lowest plasmon lies at 10.40 eV, where the mean ε₁ rises through zero and ε₂, with the free electrons' part, is 1.7.", "Up to 8 eV, the mean ε₂ of the transitions between bands has a local peak of 28 at 1.4 eV. It is already over 1 at 0.3 eV, the lowest energy that is looked at, so no onset is given. A clear window, in which it stays under 1 just above the plasmon, is looked for only where the plasmon lies under 5 eV.", "At 633 nm, depending on the polarisation, the reflectance runs from 73 to 79%, a contrast of 6 points.", "The absorption of a small sphere of it in water has no strong, clear peak between 0.5 and 5 eV, but rises to 180 μm² per μm³ by 5 eV. The sphere's plasmon needs ε₁ near −3.5 and a small ε₂.", "The remaining notes are on the crystal's structure and ground state.", "Started from a learned potential's guess instead, DFT relaxes the crystal into another form, with space group C2/m and 15.06 Å³ per atom, which is 21 meV per atom lower, and which the energy above the hull doesn't count."]}, "run_times": {"this_property": ["r²SCAN single point with independent-particle optics (6 atoms, 756 k-points, 378-point k-mesh for the optics, 73 bands, k·p interpolation between the k-points): 2.4 min on 4 vCPUs (Intel Xeon)."]}}